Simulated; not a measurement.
{"formula": "Ga4AlSb5", "space_group": "R3m", "property": "point defect", "of": {"defect": "O on Sb's site", "site": ["Sb", "3a", 0, 0, 0.8504]}, "method": {"name": "HSE06 supercell at one k-point, with the atoms held where r²SCAN+rVV10 left them after a search in PBEsol, and corrected for its size", "program": "VASP 6.6.1, with our DFT code for the band gap and the permittivities, and pydefect 0.10.1 for the correction", "known_error": "Twenty donors' levels were 0.13 eV from measured ones on average, but the eight deeper than 0.1 eV were 0.3 off and the worst 1.2."}, "notes": ["Only the nearest neighbours are listed, so longer bonds may be left out.", "The remaining notes are on the crystal's structure and ground state.", "Without spin–orbit coupling, a narrow gap in r²SCAN+rVV10 of a compound of Sb, Te, Hg or Tl can be too wide as well as too narrow.", "With spin–orbit coupling a gap in r²SCAN+rVV10 is usually too narrow, so it needn't be nearer the real one than the gap without."], "values": {"host_band_gap_eV": 0.96, "stable_charges": [1, -1], "transition_levels": [{"charges": "+1/-1", "above_valence_band_eV": 0.46, "below_conduction_band_eV": 0.51}]}, "structure": {"cell": {"a": 4.325, "c": 52.961}, "sites": [["Ga", "3a", 0, 0, 0], ["Ga", "3a", 0, 0, 0.2004], ["Ga", "3a", 0, 0, 0.3998], ["Ga", "3a", 0, 0, 0.6002], ["Al", "3a", 0, 0, 0.8], ["Sb", "3a", 0, 0, 0.0499], ["Sb", "3a", 0, 0, 0.2503], ["Sb", "3a", 0, 0, 0.4498], ["Sb", "3a", 0, 0, 0.6501], ["Sb", "3a", 0, 0, 0.8504]], "relaxed_in": "r²SCAN+rVV10", "starting_structure": "a guess, made by putting other elements into another crystal's structure, and relaxing or resizing it with learned potentials"}, "ground_state": {"method": "r²SCAN+rVV10", "program": "our DFT code", "energy_above_hull_meV_per_atom": 1, "magnetic_order": "none"}, "notes_on_the_results": {"notes": ["Charges from +1 to −3 were calculated, in a supercell of 70 atoms whose images lie 11.4 Å apart. There, at one mean-value k-point, away from Γ, VASP relaxed 23 defect structures with PBEsol, and then, with r²SCAN+rVV10, the best at each charge that the defect held. A relaxation stops, often at its first step in the second functional, once it is predicted to gain under 4 meV more in the first or 8 meV in the second, and that gain is counted. One that runs out of steps may have up to 50 meV left. The size correction (after Kumagai and Oba) uses a static permittivity of 15.0 to 15.2 by axis. Of three sites it is on the one that is lowest at a charge of +1, by 0.42 and 0.43 eV in PBEsol. Its other charges were started only there, and on another site its levels may differ. Of the five sites that Sb has, only three were calculated.", "VASP then ran HSE06 on five of the defect's structures and on the perfect cell, with the atoms held. Those are the states that were stable in r²SCAN or might become so, and the hybrid hasn't tested any other charge. The valence-band top is the perfect cell's highest level, moved by r²SCAN's step from its k-point to the true top, and the gap of 1.0 eV is HSE06's by our DFT code. These values leave out spin–orbit coupling, which narrows the ground state's gap by 0.21 eV.", "As the Fermi level rises through the gap, the defect's charge goes from +1 to −1. (+1/−1) lies 0.46 eV above the valence-band top and 0.51 eV below the conduction-band bottom. It takes more than one electron at once (negative U), and there the charge 0 lies 0.14 eV higher.", "Counting from the valence-band top, the study from r²SCAN+rVV10's energies, in the same gap, has (+1/−1) at 0.26 eV.", "At a charge of +1, it has 1 Al at 1.84 Å and 2 Ga at 2.07 Å, where Sb had 3 Ga at 2.65 Å and 1 Al at 2.67 Å (of which 1 Ga is now 3.89 Å away), and lies 0.7 Å off the site. At a charge of −1, it has 1 Al at 1.81 Å and 2 Ga at 2.00 to 2.07 Å, where Sb had 3 Ga at 2.65 Å and 1 Al at 2.67 Å (of which 1 Ga is now 3.38 Å away), and lies 0.9 Å off the site, and one Ga atom has moved 1.5 Å towards the defect's site."]}, "run_times": {"this_property": ["Our DFT code, r²SCAN single point, 2 runs (10 atoms): 9 s (49 k-points) and 15 s (169 k-points) on 4 vCPUs (AMD EPYC).", "Our DFT code, r²SCAN single point with band energies, 3 runs (10 atoms, 100 k-points): from 14 s (bands at 7 k-points) to 27 s (bands at 55 k-points) on 4 vCPUs (AMD EPYC), summing to 57 s.", "Our DFT code, HSE06 single point with band energies (10 atoms, 64 k-points, bands at 2 k-points): 2.0 min on 16 vCPUs (AMD EPYC).", "Our DFT code, r²SCAN DFPT Γ-point phonons, permittivity and Born charges with their ground state (10 atoms, 169 k-points, further k-points of its own for the field's response): 4.4 min on 16 vCPUs (AMD EPYC).", "pydefect, finite-size charge corrections, 27 runs: 2 to 3 s each on 4 vCPUs (AMD EPYC), summing to 69 s.", "Its runs, timed or not, include those on the perfect crystal, and the semilocal search for the defect's structures."]}}